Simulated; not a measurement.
{"formula": "K2TlTeS", "space_group": "P2_1/m", "property": "optical response and colour of a metal", "method": {"name": "r²SCAN+rVV10", "program": "dft", "known_error": "In our tests on 21 metals, its reflectance near 633 nm missed the measured one by 4 percentage points in the median, but by 19 to 28 in copper, TiN and AuAl₂, and in an earlier test by 38 in VN."}, "notes": ["The spectrum is that of independent particles, without local fields or spin–orbit coupling. The free electrons' damping isn't calculated, but taken as 0.1 eV. The transitions between bands are smeared by 0.1 eV, and their lifetimes, which would smooth peaks and dips, are left out.", "A reflectance is a flat surface's at normal incidence, and the colour is that of its mirror reflection in daylight. They and ε are means over polarisations. The film is free-standing and has that mean ε, and the sunlight is AM1.5G. The sphere is far smaller than the wavelength, and a value for a range is a mean over photon energy. The dip is the lowest clear local minimum from 390 to 750 nm, and its place is only rough.", "The lowest plasmon is taken as the first energy at which ε₁ rises through zero with an ε₂ under 2, or under 5 if that zero is sharp. The strongest peak of energy loss can lie far higher."], "caution": "Some of these results are doubtful; see the notes after them.", "structure": {"cell": {"a": 7.875, "b": 5.497, "c": 7.641, "beta": 91.72}, "sites": [["K", "2e", 0.0037, 0.25, 0.2058], ["K", "2e", 0.4552, 0.25, 0.1396], ["Tl", "2e", 0.6778, 0.25, 0.5561], ["Te", "2e", 0.2765, 0.25, 0.5973], ["S", "2e", 0.7615, 0.25, 0.8833]], "relaxed_in": "r²SCAN+rVV10", "starting_structure": "a calculated one from the Alexandria database"}, "values": {"unscreened_plasma_energy_of_free_electrons_eV": 2.78, "least_unscreened_plasma_energy_over_polarisations_eV": 0.12, "polarisation_of_plasmon_and_onset": "in the direction in which the crystal conducts best", "lowest_plasmon_eV": 1.84, "interband_onset_eV": 1.93, "width_of_clear_window_above_plasmon_eV": 0.09, "reflectance_percent": {"450 nm": 21, "550 nm": 19, "633 nm": 16, "650 nm": 17}, "permittivity_at_633_nm": {"ε1": 5.1, "ε2": 1.3}, "dip_in_reflectance": {"wavelength_nm": 640, "reflectance_percent": 16}, "interband_ε2": {"0.5 eV": 0.33, "0.75 eV": 1.5, "1 eV": 0.01, "1.25 eV": 0.03, "1.5 eV": 0.46, "2 eV": 1.3, "3 eV": 3.9, "5 eV": 6.7}, "colour_CIELAB": {"L*": 51, "a*": -1, "b*": -4, "C*": 4}, "sunlight_absorbed_by_an_opaque_piece_percent": 69, "daylight_through_a_10_nm_film_percent": 76, "width_of_hyperbolic_range_eV": 1.42, "absorption_of_a_small_sphere_in_water_um2_per_um3": {"400 to 700 nm": 9.0, "700 to 1350 nm": 12}, "mean_interband_ε2_from_800_to_2500_nm": 0.53}, "ground_state": {"method": "r²SCAN+rVV10", "program": "dft", "energy_above_hull_meV_per_atom": 28, "magnetic_order": "none"}, "notes_on_the_results": {"notes": ["The free electrons' plasma energy is 2.78 eV (4.8 along b, 0.2 at 14° from c and 0.1 at 12° from a). The plasmon is given for light polarised in the direction in which the crystal conducts best. With the transitions between bands, the lowest plasmon lies at 1.84 eV, where that polarisation's ε₁ rises through zero and ε₂, with the free electrons' part, is 1.2.", "Up to 8 eV, the mean ε₂ of the transitions between bands has local peaks of 2.1 at 0.7 eV, 4.3 at 3.1 eV and 6.7 at 5.0 eV. For light polarised in the direction in which the crystal conducts best, the ε₂ of the transitions between bands first reaches 1 at 1.93 eV. It stays under 1 from the plasmon up to 1.93 eV, which is a clear window of 0.09 eV, less than the transitions are smeared by.", "At 633 nm, by axis, ε is 1.2 + 1.4i along b, 6.8 + 1.3i at 17° from c and 7.3 + 1.3i at 18° from a. Depending on the polarisation, the reflectance runs from 7 to 21%, a contrast of 14 points.", "Between 0.5 and 5 eV, a small sphere of it in water absorbs with its most prominent peak at 1.52 eV, where its cross-section for each volume is 53 μm² per μm³ and ε is −3.5 + 1.0i for the polarisation that absorbs most. The sphere's plasmon needs ε₁ near −3.5 and a small ε₂.", "From 0.3 eV, the lowest energy that is looked at, to 1.72 eV the crystal is hyperbolic: ε₁ is negative for one polarisation and positive for another, and in both larger in size than ε₂. The loss matters least at 1.12 eV, where ε is −13 + 1.6i along b and 6.2 + 0.00i at 15° from c. Its upper end is set by the negative ε₁, and just beyond it ε is −1.1 + 1.1i along b.", "Its free electrons move almost only along one direction. Such a metal often opens a gap by a Peierls distortion, which needs a larger cell or less symmetry than the relaxation allows."]}, "run_times": {"this_property": ["r²SCAN+rVV10 single point with independent-particle optics (10 atoms, 180 k-points, 45-point k-mesh for the optics, 143 bands, k·p interpolation between the k-points): 18 s on 16 vCPUs (Intel Xeon)."]}}